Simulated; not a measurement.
{"formula": "Co4InS8", "space_group": "F-43m", "property": "magnetic ground state among collinear orders", "method": {"name": "r²SCAN", "program": "dft", "known_error": "On metals of V to Ni other than oxides and halides in our tests, it told rightly whether a magnet has a net moment or is an antiferromagnet in 82 of 96, made strong magnets' net moments 14% too large on average, and gave moments to 13 of 22 that have no magnetic order. Its competing phases and elements may have used any of our builds. Put on one zero, their energies agreed within 0.13 meV per atom in nine of ten, but about one magnetic run in fifty ended in another state."}, "notes": ["The moments are spins alone, and a site's is that within a sphere whose radius is about 0.4 of its atom's shortest bond.", "A label such as S1 counts that element's sites, in the structure's order."], "caution": "Some of these results are doubtful; see the notes after them.", "structure": {"cell": {"a": 9.714}, "sites": [["Co", "16e", 0.3791, 0.3791, 0.3791], ["In", "4a", 0, 0, 0], ["S", "16e", 0.1437, 0.1437, 0.1437], ["S", "16e", 0.6083, 0.6083, 0.6083]], "relaxed_in": "r²SCAN", "starting_structure": "a calculated one from the Alexandria database"}, "values": {"magnetic_order": "ferromagnetic", "kind_of_order_is_decided_in_this_method": false, "net_moment_μB_per_formula_unit": 0.95, "magnetisation_T": 0.048, "site_moments_μB": {"Co": 0.1, "S1": 0.05, "S2": 0.05}, "spin_polarisation_at_fermi_level_percent": -54, "list_of_orders": [{"order": "parallel spins", "energy_meV_per_magnetic_atom": 0}, {"order": "no moments", "energy_meV_per_magnetic_atom": 2.4}]}, "ground_state": {"method": "r²SCAN", "program": "dft", "energy_above_hull_meV_per_atom": 78}, "notes_on_the_results": {"notes": ["By their coarse meshes of k-points, the list's energies can be several meV off.", "The polarisation is averaged over about 0.1 eV, and is negative since it favours the minority spin.", "The magnetic order is undecided, since the lowest states are too close to rank with confidence. One of them has no moments, and the values are for another. DFT often gives a metal weak moments that the real one lacks, so this one's may not be real.", "This is the lowest state found from 11 collinear starts. The list's distances and energies, per Co, are from rougher runs with fewer k-points, on the structure relaxed from parallel spins. With the full k-points, and relaxed only where that promised a gain, the best other state lies 2.6 meV per Co higher.", "The ground state's Fermi level lies less than 0.1 eV below a gap of about 0.8 eV, with 1 hole between them for every 13 atoms. The majority spin has a gap of 0.91 eV, with the Fermi level within 0.05 eV of its lower edge."]}}